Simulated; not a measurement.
{"reaction": "NbCl5(PH3) → NbCl5 + PH3", "what": "Loss of PH3 from pentachloro(phosphine)niobium as a neutral molecule, in the gas", "ligands": {"PH3": "phosphine"}, "about": "Each species is calculated as one uncharged molecule in vacuum, in its lowest form found, whatever its form in a real solid, liquid or vapour. Molecules are chosen to fill series, and some have never been made.", "series": ["Loss of PH3 from MCl5(PH3) as a neutral molecule, in the gas", "Loss of L from NbCl5L as a neutral molecule, in the gas"], "method": {"program": "The DFT code, in Gaussian basis sets, with all electrons and scalar relativity (X2C).", "structures": "Shapes, conformers and spins were searched with the learned potential OrbMol-v2. The lowest few of each spin were then relaxed in PBE0-D3(BJ), which also gave the harmonic vibrations. That used x2c-TZVPPall on C and H, and the energies' basis on other atoms.", "energies": "Single points on those structures, each with a search for lower electronic states, in x2c-TZVPPall (quadruple zeta from K on) with added diffuse functions, and with no counterpoise correction. Open shells are unrestricted, and so is a singlet where that lowers it. Each species has the spin that is lowest in ωB97M-V, which is the main method. ωB97M(2) is a double hybrid.", "CCSD(T)": "On restricted Hartree–Fock orbitals, in x2c-TZVPPall, plus MP2's change on going to x2c-QZVPPall with added diffuse functions. Hf to Hg instead have cc-pwCVTZ-PP and cc-pwCVQZ-PP, with core potentials. The valence is correlated, with any shells just under it, and the rest is frozen. It isn't extrapolated to a complete basis.", "thermal_terms": "An ideal gas at 1 bar, of rigid rotors with PBE0-D3(BJ)'s unscaled harmonic vibrations. The entropy of modes under about 100 cm⁻¹ is damped by Grimme's formula. Only one conformer counts, so entropies and free energies of floppy molecules are rough. All the methods share these terms, and the spin–orbit shift.", "charges_and_bond_orders": "Intrinsic charges and spin populations come from the DFT code's own form of intrinsic atomic orbitals, and bond orders are Wiberg–Mayer indices in similar orbitals.", "spin_orbit_coupling": "Its shift is that of self-consistent two-component PBE0, in a triple-zeta basis with spin–orbit core potentials on heavy atoms. A light degenerate radical has its first-order lowering instead, and a free F, Cl or Br atom has its hydride's shift plus that lowering (an atom's from the DFT code's built-in PBE atom)."}, "check_against_measurements": "This reaction counts as unchecked, as the check had too few cases like it. On 25 measured binding enthalpies of neutral ligands (mostly CO on transition metals, and amines and ethers on group 13), ωB97M-V is off by a mean of 13 kJ/mol (12%), and misses the marks that were set beforehand.", "check_of_the_search": "Of 139 random reactions that were searched again, with 2.5 times the effort and other random starts, 0 of 263 species and 2 of 32 saddles came out over 4 kJ/mol lower. The largest fall in a barrier was 41 kJ/mol (13%). The reaction enthalpies moved by a mean of 0.1 kJ/mol (0.04%). That leaves out 1 whose repeat hadn't ended.", "products_less_reactants": {"enthalpy_at_298_K_kJ_per_mol": {"ωB97M-V": 54.6, "PBE0-D3(BJ)": 61.9, "r²SCAN-D4": 53.0, "ωB97M(2)": 59.7, "CCSD(T)": 57.4}, "agreement": "The 5 values agree on its sign. They span 9 kJ/mol, or 16% of ωB97M-V's.", "its_parts_kJ_per_mol": {"ωB97M-V electronic energy": 62.4, "spin–orbit shift": -0.1, "PBE0-D3(BJ) zero-point energy": -8.5, "heating to 298 K": 0.8}, "PBE0-D3(BJ)_entropy_at_298_K_J_per_mol_K": 141, "ωB97M-V_Gibbs_energy_at_1_bar_kJ_per_mol": {"298 K": 13, "500 K": -17, "700 K": -45}, "D3(BJ)_dispersion's_part_of_PBE0's_value_kJ_per_mol": 18.6}, "the_broken_bond_in_PBE0-D3(BJ)": {"ligand": "PH3", "distances_Å": {"Nb–P": 2.704}, "bond_order": 0.44, "relaxed_force_constant_N_per_m": 76, "ligand's_intrinsic_charge_e": 0.27, "ligand's_Bader_charge_e": 0.17, "electronic_energy_to_part_the_unrelaxed_fragments_kJ_per_mol": 103, "their_relaxation_afterwards_kJ_per_mol": {"the rest": -25, "the ligand": -9}}, "ceilings_on_the_rate": {"method": "A rough ceiling, as no path was searched: the equilibrium constant, times the rate at which the two products would rejoin if every collision of hard spheres 5 Å across did so, and at most kT/h. A barrier to rejoining, a change of spin or the need to line up makes the real rate lower, perhaps by powers of ten. It's the forward rate alone, in the high-pressure limit, so a small molecule at a reactor's pressure can be far slower, and a surface far faster. The rates aren't checked against measurements, and an error of 10 kJ/mol changes one 8-fold at 300 °C. The methods share their entropies, whose error can be tenfold too, and isn't in the spread.", "200 °C": {"log10_of_the_rate_per_s": {"ωB97M-V": 11.3, "PBE0-D3(BJ)": 10.5, "r²SCAN-D4": 11.4, "ωB97M(2)": 10.7, "CCSD(T)": 11.0}, "spread_across_methods_in_powers_of_ten": 1.0, "in_ωB97M-V": {"set_by": "the products' parting", "ΔH_kJ_per_mol": 52, "log10_of_the_prefactor_of_exp(−ΔH/RT)_per_s": 17.0}}, "300 °C": {"log10_of_the_rate_per_s": {"ωB97M-V": 12.3, "PBE0-D3(BJ)": 11.6, "r²SCAN-D4": 12.4, "ωB97M(2)": 11.8, "CCSD(T)": 12.0}, "spread_across_methods_in_powers_of_ten": 0.8, "in_ωB97M-V": {"set_by": "the products' parting", "ΔH_kJ_per_mol": 51, "log10_of_the_prefactor_of_exp(−ΔH/RT)_per_s": 16.9}}, "400 °C": {"log10_of_the_rate_per_s": {"ωB97M-V": 13.0, "PBE0-D3(BJ)": 12.4, "r²SCAN-D4": 13.1, "ωB97M(2)": 12.6, "CCSD(T)": 12.8}, "spread_across_methods_in_powers_of_ten": 0.7, "in_ωB97M-V": {"set_by": "the products' parting", "ΔH_kJ_per_mol": 49, "log10_of_the_prefactor_of_exp(−ΔH/RT)_per_s": 16.8}}}, "species": [{"species": "NbCl5(PH3)", "name": "pentachloro(phosphine)niobium", "formula": "H3Cl5NbP", "spin": "singlet", "starts_relaxed": {"by the learned potential": 32, "by DFT, until clearly higher": 1}, "in_PBE0-D3(BJ)": {"bonds_to_the_centre": [{"ligand": "Cl", "count": 4, "distances_Å": {"Nb–Cl": 2.326}, "bond_order": 0.92, "relaxed_force_constant_N_per_m": 180, "ligand's_intrinsic_charge_e": -0.31}, {"ligand": "Cl", "count": 1, "distances_Å": {"Nb–Cl": 2.268}, "bond_order": 1.03, "relaxed_force_constant_N_per_m": 254, "ligand's_intrinsic_charge_e": -0.24}, {"ligand": "PH3", "count": 1, "distances_Å": {"Nb–P": 2.704}, "bond_order": 0.44, "relaxed_force_constant_N_per_m": 76, "ligand's_intrinsic_charge_e": 0.27}], "angles_degrees": {"Cl–Nb–Cl": [88, 89, 99, 100, 161, 162], "Cl–Nb–P": [78, 81, 83, 177]}, "centre's_charge_e": {"intrinsic": 1.22, "Bader": 2.42}, "dipole_moment_D": 3.62, "highest_filled_level_eV": -8.54, "orbital_gap_eV": 4.64, "zero_point_energy_kJ_per_mol": 89.0, "entropy_at_298_K_J_per_mol_K": 463, "strongest_harmonic_infrared_bands_[cm⁻¹,km/mol]": [[152, 20], [381, 231], [383, 174], [415, 158], [982, 92]], "atoms_Å": "Nb 0.000 0.000 0.000; Cl 2.027 -0.903 -0.697; Cl -0.893 -2.139 -0.056; Cl -2.170 0.836 -0.029; Cl 0.435 0.196 2.217; Cl 0.754 2.094 -0.705; P -0.456 -0.088 -2.664; H -1.318 0.894 -3.185; H -1.015 -1.242 -3.246; H 0.663 0.093 -3.496"}}, {"species": "NbCl5", "name": "niobium pentachloride", "formula": "Cl5Nb", "spin": "singlet", "starts_relaxed": {"by the learned potential": 16, "by DFT, until clearly higher": 3}, "in_PBE0-D3(BJ)": {"bonds_to_the_centre": [{"ligand": "Cl", "count": 3, "distances_Å": {"Nb–Cl": 2.263}, "bond_order": 1.06, "relaxed_force_constant_N_per_m": 229, "ligand's_intrinsic_charge_e": -0.23}, {"ligand": "Cl", "count": 2, "distances_Å": {"Nb–Cl": 2.312}, "bond_order": 0.95, "relaxed_force_constant_N_per_m": 216, "ligand's_intrinsic_charge_e": -0.3}], "angles_degrees": {"Cl–Nb–Cl": [90, 120, 180]}, "centre's_charge_e": {"intrinsic": 1.28, "Bader": 2.43}, "dipole_moment_D": 0.0, "highest_filled_level_eV": -9.15, "orbital_gap_eV": 4.86, "zero_point_energy_kJ_per_mol": 17.7, "entropy_at_298_K_J_per_mol_K": 394, "strongest_harmonic_infrared_bands_[cm⁻¹,km/mol]": [[146, 7], [176, 6], [404, 246], [438, 264]], "atoms_Å": "Nb 0.000 0.000 0.000; Cl -1.418 -1.744 0.259; Cl -1.399 1.328 1.274; Cl 1.399 -1.327 -1.276; Cl -0.253 1.413 -1.749; Cl 1.671 0.332 1.489"}}, {"species": "PH3", "name": "phosphine", "formula": "H3P", "smiles": "P", "spin": "singlet"}], "run_times": ["search over shapes, conformers and spins, with the learned potential OrbMol-v2, 3 runs (4 to 10 atoms): 8 to 44 s each on 4 vCPUs (AMD EPYC).", "PBE0-D3(BJ) relaxations and vibrations, in the DFT code (10 atoms): 262 s on 8 vCPUs (AMD EPYC).", "single points in four functionals, with PBE0's charges and bond orders, in the DFT code (10 atoms): 141 s on 8 vCPUs (AMD EPYC).", "PBE0-D3(BJ) relaxations and vibrations, in the DFT code, 2 runs (4 to 6 atoms): 8 to 376 s each on 4 vCPUs (AMD EPYC).", "single points in four functionals, with PBE0's charges and bond orders, in the DFT code, 2 runs (4 to 6 atoms): 8 to 69 s each on 4 vCPUs (AMD EPYC).", "PBE0 single points without and with spin–orbit coupling, in the DFT code, 3 runs (4 to 10 atoms): 3 to 43 s each on 4 vCPUs (AMD EPYC).", "CCSD(T) in a triple-zeta basis, and MP2 in a quadruple-zeta one, in the DFT code, 2 runs (6 to 10 atoms): 39 to 184 s each on 16 vCPUs (AMD EPYC).", "CCSD(T) in a triple-zeta basis, and MP2 in a quadruple-zeta one, in the DFT code (4 atoms): 4 s on 4 vCPUs (AMD EPYC).", "PBE0-D3(BJ) single points of the two unrelaxed fragments, in the DFT code (6 atoms): 21 s on 4 vCPUs (AMD EPYC)."]}